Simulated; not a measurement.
{"formula": "La4As2N2Se", "space_group": "C2/m", "property": "optical response and colour of a metal", "method": {"name": "r²SCAN+rVV10", "program": "dft", "known_error": "In our tests on 21 metals, its reflectance near 633 nm missed the measured one by 4 percentage points in the median, but by 19 to 28 in copper, TiN and AuAl₂, and in an earlier test by 38 in VN."}, "notes": ["The spectrum is that of independent particles, without local fields or spin–orbit coupling. The free electrons' damping isn't calculated, but taken as 0.1 eV. The transitions between bands are smeared by 0.1 eV, and their lifetimes, which would smooth peaks and dips, are left out.", "A reflectance is a flat surface's at normal incidence, and the colour is that of its mirror reflection in daylight. They and ε are means over polarisations. The film is free-standing and has that mean ε, and the sunlight is AM1.5G. The sphere is far smaller than the wavelength, and a value for a range is a mean over photon energy.", "r²SCAN+rVV10 misplaces the f levels of La, so the transitions from or to them are unreliable."], "caution": "The crystal's structure or ground state is in some doubt; see the notes after the results.", "values": {"unscreened_plasma_energy_of_free_electrons_eV": null, "polarisation_of_plasmon_and_onset": "none, as they are those of the mean ε", "lowest_plasmon_eV": null, "interband_onset_eV": 0.59, "reflectance_percent": {"450 nm": 32, "550 nm": 31, "633 nm": 29, "650 nm": 29}, "permittivity_at_633_nm": {"ε1": 10, "ε2": 2.8}, "interband_ε2": {"0.5 eV": 0.79, "0.75 eV": 1.7, "1 eV": 1.7, "1.25 eV": 1.8, "1.5 eV": 1.6, "2 eV": 2.7, "3 eV": 6.8, "5 eV": 7.8}, "colour_CIELAB": {"L*": 62, "a*": -2, "b*": -3, "C*": 3}, "sunlight_absorbed_by_an_opaque_piece_percent": 72, "daylight_through_a_10_nm_film_percent": 59, "width_of_hyperbolic_range_eV": 0.0, "absorption_of_a_small_sphere_in_water_um2_per_um3": {"400 to 700 nm": 5.6, "700 to 1350 nm": 1.4}, "mean_interband_ε2_from_800_to_2500_nm": 1.6}, "structure": {"cell": {"a": 15.895, "b": 4.251, "c": 8.53, "beta": 121.29}, "sites": [["La", "4i", 0.2336, 0, 0.3155], ["La", "4i", 0.4841, 0, 0.7264], ["As", "4i", 0.0904, 0, 0.6033], ["N", "4i", 0.323, 0, 0.6353], ["Se", "2a", 0, 0, 0]], "relaxed_in": "r²SCAN+rVV10", "starting_structure": "a calculated one from the Alexandria database"}, "ground_state": {"method": "r²SCAN+rVV10", "program": "dft", "energy_above_hull_meV_per_atom": 96, "magnetic_order": "none"}, "notes_on_the_results": {"notes": ["In this method it is a semimetal, whose few free carriers depend on how the Fermi level is smeared. Their plasma energy comes out about 0.3 eV (0.3 along b, 0.3 nearly perpendicular to the bc plane and 0.2 at 6° from c), which is too rough to count as a value, and the plasmon gets none either.", "Up to 8 eV, the mean ε₂ of the transitions between bands has local peaks of 2.0 at 0.9 eV and 9.7 at 4.0 eV. It first reaches 1 at 0.59 eV.", "At 633 nm, depending on the polarisation, the reflectance runs from 26 to 30%, a contrast of 4 points.", "The absorption of a small sphere of it in water has no strong, clear peak between 0.5 and 5 eV, but rises to 47 μm² per μm³ by 5 eV. The sphere's plasmon needs ε₁ near −3.5 and a small ε₂.", "From 5.62 eV to 6.47 eV, ε₁ is negative for one polarisation and positive for another, and that is the widest of several such stretches. But to count as hyperbolic it has to be larger in size than ε₂ in both, and no such range is 0.05 eV wide. Within that stretch it comes nearest at 6.33 eV, where ε is −0.77 + 5.1i at 20° from a and 0.79 + 5.2i at 11° from c.", "The remaining notes are on the crystal's structure and ground state.", "The ground state's bands, in r²SCAN+rVV10, touch or overlap only slightly, and that functional can close a real gap."]}, "run_times": {"this_property": ["r²SCAN+rVV10 single point with independent-particle optics (9 atoms, 240 k-points, 120-point k-mesh for the optics, 166 bands, k·p interpolation between the k-points): 47 s on 16 vCPUs (AMD EPYC)."]}}